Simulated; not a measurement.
{"material": "amorphous Sc₀.₇Zr₀.₃O₁.₆₅ on 4H-SiC", "family": "amorphous insulators on GaN and silicon carbide", "design": {"channel": "4H-SiC", "host": "Sc", "guest": "Zr", "share": 0.3, "nitrogen": 0}, "what": "one periodic stack of amorphous Sc₀.₇Zr₀.₃O₁.₆₅ and 4H-SiC(0001), with two interfaces", "formula": "Sc26Zr11C120H24O73Si120", "method": "Quenched from the melt with the learned potential PET-MAD, and partly relaxed in r²SCAN with the channel's inner planes held. The barriers use this stack's line-up, HSE06 edges for the channel, and dielectric-dependent PBE0 edges for the vibrating glass. The channel is two mirrored halves, whose backs are capped with hydrogen and face each other across a gap.", "check_against_measurements": {"summary": "Barriers for holes were compared with 18 photoemission values from three groups, mostly of simple oxides on GaN. A change of insulator within one group's values was 0.63 eV off, against 1.03 eV for predicting no change, but among the metal oxides alone it was hardly better than predicting no change. Barriers for electrons failed the same check (1.6 eV off, no better than no change), and oxynitrides, the interface's own dipole and the other properties are unchecked.", "properties": {"barrier for holes": {"bar": "missed, with an error in a change of 0.63 eV, where 0.5 was allowed and predicting no change gives 1.03", "least_change_taken_as_resolved": "0.65 eV"}}, "failed": {"barrier for electrons": "an error in a change of 1.63 eV, against a bar of 0.50 and 1.60 for predicting no change"}}, "known_limit": "Against 12 measured cases on GaN and SiC, ten of this method's conduction edges were within about 0.8 eV, as often high as low. MgO's was about 3 eV too low, and that of an oxide of Al and Ti 1.5 eV too high. So a change in the barrier for electrons between insulators was no better than predicting none.", "caveats": ["By our own rule, a cell is partly crystallised if its cations' strongest Bragg peak is over half a perfect crystal's. Glassy ones have 0.15 to 0.4 of it, and some lie between.", "The hybrid's gaps of these glasses can miss those of real films by about 2 eV either way. Silica's is 9.9 eV against a measured 8.9 (Afanas'ev and Stesmans, 2000), and MgO's barriers on GaN are 2.3 eV for holes and 0.1 for electrons, against a measured 1.2 and 2.8 (Supardan and colleagues, 2019)."], "quench_ps": 13.8, "partly_crystallised": false, "strongest_bragg_peak_of_the_cations": 0.426, "barriers_ev": {"electrons": 0.786, "holes": 1.905}, "r2scan_gap_at_one_k_point_ev": 2.47, "largest_force_left_ev_angstrom": 0.069, "structure_from_learned_potential": {"lattice_angstrom": [[9.228, 5.328, 0.0], [-9.228, 5.328, 0.0], [0.0, 0.0, 43.502]], "sites_fractional": [["Si", 0.9992, 0.5023, 0.6308], ["Si", 0.167, 0.8363, 0.6316], ["Si", 0.9981, 0.0039, 0.63], ["Si", 0.1682, 0.3399, 0.6306], ["Si", 0.3315, 0.6717, 0.6274], ["Si", 0.3311, 0.1691, 0.6303], ["Si", 0.4967, 0.5054, 0.6303], ["Si", 0.6655, 0.8339, 0.63], ["Si", 0.497, 0.0024, 0.6316], ["Si", 0.6683, 0.3358, 0.6299], ["Si", 0.8312, 0.6656, 0.6313], ["Si", 0.8293, 0.1636, 0.6313], ["C", 0.1633, 0.6693, 0.6153], ["C", 0.3323, 0.0029, 0.6162], ["C", 0.166, 0.1706, 0.6161], ["C", 0.332, 0.5032, 0.6148], ["C", 0.5008, 0.8385, 0.6157], ["C", 0.4997, 0.3368, 0.6168], ["C", 0.6655, 0.6673, 0.616], ["C", 0.8318, 0.0008, 0.6153], ["C", 0.6649, 0.1675, 0.6164], ["C", 0.8326, 0.5009, 0.6155], ["C", 0.9988, 0.8354, 0.6172], ["C", 0.998, 0.3332, 0.6171], ["Si", 0.1654, 0.6671, 0.5721], ["Si", 0.3332, 0.0003, 0.5725], ["Si", 0.1665, 0.1673, 0.5723], ["Si", 0.3331, 0.5002, 0.5718], ["Si", 0.5006, 0.835, 0.5722], ["Si", 0.5, 0.334, 0.5725], ["Si", 0.6666, 0.6666, 0.5724], ["Si", 0.8331, 0.0002, 0.5721], ["Si", 0.6663, 0.1666, 0.5725], ["Si", 0.8331, 0.5001, 0.5722], ["Si", 0.9998, 0.8335, 0.5729], ["Si", 0.9995, 0.3331, 0.5728], ["C", 0.1667, 0.5, 0.5577], ["C", 0.3333, 0.8333, 0.5577], ["C", 0.1667, 1.0, 0.5577], ["C", 0.3333, 0.3333, 0.5577], ["C", 0.5, 0.6667, 0.5577], ["C", 0.5, 0.1667, 0.5577], ["C", 0.6667, 0.5, 0.5577], ["C", 0.8333, 0.8333, 0.5577], ["C", 0.6667, 1.0, 0.5577], ["C", 0.8333, 0.3333, 0.5577], ["C", 0.0, 0.6667, 0.5577], ["C", 0.0, 0.1667, 0.5577], ["Si", 0.1667, 0.5, 0.5142], ["Si", 0.3333, 0.8333, 0.5142], ["Si", 0.1667, 1.0, 0.5142], ["Si", 0.3333, 0.3333, 0.5142], ["Si", 0.5, 0.6667, 0.5142], ["Si", 0.5, 0.1667, 0.5142], ["Si", 0.6667, 0.5, 0.5142], ["Si", 0.8333, 0.8333, 0.5142], ["Si", 0.6667, 1.0, 0.5142], ["Si", 0.8333, 0.3333, 0.5142], ["Si", 0.0, 0.6667, 0.5142], ["Si", 0.0, 0.1667, 0.5142], ["C", 0.1667, 0.6667, 0.4997], ["C", 0.3333, 0.0, 0.4997], ["C", 0.1667, 0.1667, 0.4997], ["C", 0.3333, 0.5, 0.4997], ["C", 0.5, 0.8333, 0.4997], ["C", 0.5, 0.3333, 0.4997], ["C", 0.6667, 0.6667, 0.4997], ["C", 0.8333, 0.0, 0.4997], ["C", 0.6667, 0.1667, 0.4997], ["C", 0.8333, 0.5, 0.4997], ["C", 0.0, 0.8333, 0.4997], ["C", 0.0, 0.3333, 0.4997], ["Si", 0.1667, 0.6667, 0.4563], ["Si", 0.3333, 0.0, 0.4563], ["Si", 0.1667, 0.1667, 0.4563], ["Si", 0.3333, 0.5, 0.4563], ["Si", 0.5, 0.8333, 0.4563], ["Si", 0.5, 0.3333, 0.4563], ["Si", 0.6667, 0.6667, 0.4563], ["Si", 0.8333, 0.0, 0.4563], ["Si", 0.6667, 0.1667, 0.4563], ["Si", 0.8333, 0.5, 0.4563], ["Si", 0.0, 0.8333, 0.4563], ["Si", 0.0, 0.3333, 0.4563], ["C", 1.0, 0.5, 0.442], ["C", 0.1667, 0.8333, 0.442], ["C", 0.0, 0.0, 0.442], ["C", 0.1667, 0.3333, 0.442], ["C", 0.3333, 0.6667, 0.442], ["C", 0.3333, 0.1667, 0.442], ["C", 0.5, 0.5, 0.442], ["C", 0.6667, 0.8333, 0.442], ["C", 0.5, 1.0, 0.442], ["C", 0.6667, 0.3333, 0.442], ["C", 0.8333, 0.6667, 0.442], ["C", 0.8333, 0.1667, 0.442], ["Si", 1.0, 0.5, 0.3984], ["Si", 0.1667, 0.8333, 0.3984], ["Si", 0.0, 0.0, 0.3984], ["Si", 0.1667, 0.3333, 0.3984], ["Si", 0.3333, 0.6667, 0.3984], ["Si", 0.3333, 0.1667, 0.3984], ["Si", 0.5, 0.5, 0.3984], ["Si", 0.6667, 0.8333, 0.3984], ["Si", 0.5, 1.0, 0.3984], ["Si", 0.6667, 0.3333, 0.3984], ["Si", 0.8333, 0.6667, 0.3984], ["Si", 0.8333, 0.1667, 0.3984], ["C", 0.1667, 0.6667, 0.3839], ["C", 0.3333, 0.0, 0.3839], ["C", 0.1667, 0.1667, 0.3839], ["C", 0.3333, 0.5, 0.3839], ["C", 0.5, 0.8333, 0.3839], ["C", 0.5, 0.3333, 0.3839], ["C", 0.6667, 0.6667, 0.3839], ["C", 0.8333, 0.0, 0.3839], ["C", 0.6667, 0.1667, 0.3839], ["C", 0.8333, 0.5, 0.3839], ["C", 0.0, 0.8333, 0.3839], ["C", 0.0, 0.3333, 0.3839], ["H", 0.1667, 0.6667, 0.3593], ["H", 0.3333, 0.0, 0.3593], ["H", 0.1667, 0.1667, 0.3593], ["H", 0.3333, 0.5, 0.3593], ["H", 0.5, 0.8333, 0.3593], ["H", 0.5, 0.3333, 0.3593], ["H", 0.6667, 0.6667, 0.3593], ["H", 0.8333, 0.0, 0.3593], ["H", 0.6667, 0.1667, 0.3593], ["H", 0.8333, 0.5, 0.3593], ["H", 0.0, 0.8333, 0.3593], ["H", 0.0, 0.3333, 0.3593], ["Si", 0.0015, 0.4978, 0.9998], ["Si", 0.1684, 0.8356, 0.9986], ["Si", 0.0037, 0.003, 0.0012], ["Si", 0.169, 0.3319, 0.0002], ["Si", 0.3355, 0.665, 0.9999], ["Si", 0.3384, 0.1664, 0.001], ["Si", 0.5005, 0.4969, 1.0], ["Si", 0.6677, 0.831, 0.0008], ["Si", 0.501, 0.9984, 0.0002], ["Si", 0.6688, 0.3326, 0.9999], ["Si", 0.8404, 0.6742, 0.9977], ["Si", 0.8343, 0.1639, 0.9997], ["C", 0.1683, 0.667, 0.0131], ["C", 0.3351, 0.9986, 0.0144], ["C", 0.1719, 0.1685, 0.0149], ["C", 0.3346, 0.4995, 0.0146], ["C", 0.5007, 0.832, 0.0143], ["C", 0.5037, 0.3332, 0.0147], ["C", 0.6689, 0.6651, 0.0136], ["C", 0.8335, 0.9989, 0.0146], ["C", 0.6684, 0.1656, 0.0141], ["C", 0.8356, 0.5021, 0.0128], ["C", 0.0044, 0.8358, 0.0146], ["C", 0.0008, 0.3308, 0.0142], ["Si", 0.1669, 0.6669, 0.0574], ["Si", 0.3333, 0.9995, 0.0579], ["Si", 0.1677, 0.167, 0.0581], ["Si", 0.3334, 0.5, 0.0579], ["Si", 0.4999, 0.8329, 0.0579], ["Si", 0.5008, 0.3335, 0.058], ["Si", 0.6674, 0.6664, 0.0575], ["Si", 0.8332, 0.9999, 0.058], ["Si", 0.6669, 0.1665, 0.0578], ["Si", 0.8336, 0.5008, 0.0572], ["Si", 0.0009, 0.8334, 0.0577], ["Si", 0.9999, 0.3328, 0.0578], ["C", 0.1667, 0.5, 0.0722], ["C", 0.3333, 0.8333, 0.0722], ["C", 0.1667, 1.0, 0.0722], ["C", 0.3333, 0.3333, 0.0722], ["C", 0.5, 0.6667, 0.0722], ["C", 0.5, 0.1667, 0.0722], ["C", 0.6667, 0.5, 0.0722], ["C", 0.8333, 0.8333, 0.0722], ["C", 0.6667, 1.0, 0.0722], ["C", 0.8333, 0.3333, 0.0722], ["C", 0.0, 0.6667, 0.0722], ["C", 0.0, 0.1667, 0.0722], ["Si", 0.1667, 0.5, 0.1158], ["Si", 0.3333, 0.8333, 0.1158], ["Si", 0.1667, 1.0, 0.1158], ["Si", 0.3333, 0.3333, 0.1158], ["Si", 0.5, 0.6667, 0.1158], ["Si", 0.5, 0.1667, 0.1158], ["Si", 0.6667, 0.5, 0.1158], ["Si", 0.8333, 0.8333, 0.1158], ["Si", 0.6667, 1.0, 0.1158], ["Si", 0.8333, 0.3333, 0.1158], ["Si", 0.0, 0.6667, 0.1158], ["Si", 0.0, 0.1667, 0.1158], ["C", 0.1667, 0.6667, 0.1303], ["C", 0.3333, 0.0, 0.1303], ["C", 0.1667, 0.1667, 0.1303], ["C", 0.3333, 0.5, 0.1303], ["C", 0.5, 0.8333, 0.1303], ["C", 0.5, 0.3333, 0.1303], ["C", 0.6667, 0.6667, 0.1303], ["C", 0.8333, 0.0, 0.1303], ["C", 0.6667, 0.1667, 0.1303], ["C", 0.8333, 0.5, 0.1303], ["C", 0.0, 0.8333, 0.1303], ["C", 0.0, 0.3333, 0.1303], ["Si", 0.1667, 0.6667, 0.1736], ["Si", 0.3333, 0.0, 0.1736], ["Si", 0.1667, 0.1667, 0.1736], ["Si", 0.3333, 0.5, 0.1736], ["Si", 0.5, 0.8333, 0.1736], ["Si", 0.5, 0.3333, 0.1736], ["Si", 0.6667, 0.6667, 0.1736], ["Si", 0.8333, 0.0, 0.1736], ["Si", 0.6667, 0.1667, 0.1736], ["Si", 0.8333, 0.5, 0.1736], ["Si", 0.0, 0.8333, 0.1736], ["Si", 0.0, 0.3333, 0.1736], ["C", 1.0, 0.5, 0.188], ["C", 0.1667, 0.8333, 0.188], ["C", 0.0, 0.0, 0.188], ["C", 0.1667, 0.3333, 0.188], ["C", 0.3333, 0.6667, 0.188], ["C", 0.3333, 0.1667, 0.188], ["C", 0.5, 0.5, 0.188], ["C", 0.6667, 0.8333, 0.188], ["C", 0.5, 1.0, 0.188], ["C", 0.6667, 0.3333, 0.188], ["C", 0.8333, 0.6667, 0.188], ["C", 0.8333, 0.1667, 0.188], ["Si", 1.0, 0.5, 0.2315], ["Si", 0.1667, 0.8333, 0.2315], ["Si", 0.0, 0.0, 0.2315], ["Si", 0.1667, 0.3333, 0.2315], ["Si", 0.3333, 0.6667, 0.2315], ["Si", 0.3333, 0.1667, 0.2315], ["Si", 0.5, 0.5, 0.2315], ["Si", 0.6667, 0.8333, 0.2315], ["Si", 0.5, 1.0, 0.2315], ["Si", 0.6667, 0.3333, 0.2315], ["Si", 0.8333, 0.6667, 0.2315], ["Si", 0.8333, 0.1667, 0.2315], ["C", 0.1667, 0.6667, 0.246], ["C", 0.3333, 0.0, 0.246], ["C", 0.1667, 0.1667, 0.246], ["C", 0.3333, 0.5, 0.246], ["C", 0.5, 0.8333, 0.246], ["C", 0.5, 0.3333, 0.246], ["C", 0.6667, 0.6667, 0.246], ["C", 0.8333, 0.0, 0.246], ["C", 0.6667, 0.1667, 0.246], ["C", 0.8333, 0.5, 0.246], ["C", 0.0, 0.8333, 0.246], ["C", 0.0, 0.3333, 0.246], ["H", 0.1667, 0.6667, 0.2706], ["H", 0.3333, 0.0, 0.2706], ["H", 0.1667, 0.1667, 0.2706], ["H", 0.3333, 0.5, 0.2706], ["H", 0.5, 0.8333, 0.2706], ["H", 0.5, 0.3333, 0.2706], ["H", 0.6667, 0.6667, 0.2706], ["H", 0.8333, 0.0, 0.2706], ["H", 0.6667, 0.1667, 0.2706], ["H", 0.8333, 0.5, 0.2706], ["H", 0.0, 0.8333, 0.2706], ["H", 0.0, 0.3333, 0.2706], ["Zr", 0.1604, 0.1832, 0.6989], ["Sc", 0.3065, 0.6517, 0.8254], ["O", 0.5119, 0.1391, 0.8498], ["O", 0.6696, 0.319, 0.9616], ["O", 0.177, 0.3365, 0.7913], ["O", 0.6738, 0.8327, 0.6674], ["Sc", 0.8593, 0.5003, 0.801], ["O", 0.6854, 0.1481, 0.9101], ["O", 0.0047, 0.3842, 0.9045], ["O", 0.198, 0.6613, 0.9068], ["Sc", 0.7946, 0.6862, 0.8766], ["O", 0.1823, 0.8464, 0.669], ["O", 0.67, 0.3357, 0.6689], ["Sc", 0.5191, 0.9588, 0.867], ["O", 0.8302, 0.332, 0.7211], ["O", 0.3552, 0.172, 0.9632], ["O", 0.0087, 0.9672, 0.7881], ["O", 0.9867, 0.1511, 0.7224], ["O", 0.6787, 0.0064, 0.8381], ["Sc", 0.0336, 0.8671, 0.7491], ["Zr", 0.5203, 0.8422, 0.7539], ["O", 0.487, 0.1648, 0.7196], ["Zr", 0.006, 0.877, 0.9318], ["Sc", 0.1605, 0.6607, 0.7542], ["Sc", 0.6814, 0.6459, 0.7479], ["O", 0.9939, 0.5051, 0.6681], ["O", 0.4971, 0.6449, 0.7307], ["Sc", 0.3067, 0.9464, 0.7975], ["O", 0.8387, 0.8294, 0.7278], ["O", 0.1736, 0.8441, 0.9603], ["O", 0.5073, 0.9868, 0.7823], ["O", 0.4618, 0.2807, 0.9023], ["O", 0.8084, 0.6536, 0.7866], ["Zr", 0.8352, 0.3375, 0.9313], ["O", 0.1803, 0.9783, 0.8361], ["O", 0.3276, 0.4632, 0.911], ["O", 0.9202, 0.6228, 0.8444], ["O", 0.6588, 0.8273, 0.9627], ["Sc", 0.6273, 0.6329, 0.8135], ["O", 0.8019, 0.8021, 0.8388], ["O", 0.6311, 0.4924, 0.8481], ["O", 0.4818, 0.5051, 0.6686], ["O", 0.8064, 0.4574, 0.8985], ["O", 0.2463, 0.8909, 0.7514], ["Sc", 0.5049, 0.3512, 0.6926], ["Sc", 0.6648, 0.1514, 0.8081], ["O", 0.8287, 0.6493, 0.6685], ["Sc", 0.3327, 0.8284, 0.9324], ["O", 0.8627, 0.7044, 0.9609], ["Sc", 0.4439, 0.4612, 0.8712], ["Sc", 0.502, 0.1588, 0.9332], ["O", 0.0006, 0.4804, 0.9619], ["O", 0.8194, 0.336, 0.8364], ["O", 0.0079, 0.0156, 0.9643], ["Zr", 0.3364, 0.5603, 0.6974], ["Zr", 0.3018, 0.0958, 0.8723], ["O", 0.5127, 0.4821, 0.7782], ["Sc", 0.5148, 0.6409, 0.9326], ["Sc", 0.8274, 0.9841, 0.8119], ["O", 0.3544, 0.8431, 0.8393], ["Sc", 0.5063, 0.2903, 0.7612], ["O", 0.3482, 0.7741, 0.7206], ["Sc", 0.2898, 0.2726, 0.9327], ["Sc", 0.9607, 0.3009, 0.7482], ["O", 0.4534, 0.6047, 0.8398], ["Sc", 0.6667, 0.3383, 0.8637], ["Zr", 0.3148, 0.9492, 0.7046], ["O", 0.8445, 0.1662, 0.787], ["O", 0.9926, 0.6642, 0.731], ["O", 0.0003, 0.1431, 0.8335], ["O", 0.652, 0.7988, 0.7821], ["O", 0.0042, 0.4615, 0.7804], ["O", 0.6715, 0.3249, 0.7863], ["O", 0.3057, 0.2652, 0.8514], ["O", 0.3397, 0.3438, 0.7227], ["O", 0.4881, 0.4865, 0.9627], ["Sc", 0.6668, 0.1629, 0.6979], ["O", 0.3285, 0.1776, 0.6686], ["O", 0.6676, 0.995, 0.7235], ["Zr", 0.8651, 0.5257, 0.699], ["O", 0.1602, 0.0112, 0.7168], ["O", 0.1754, 0.4784, 0.7312], ["O", 0.3375, 0.6629, 0.9612], ["O", 0.1049, 0.746, 0.7943], ["Zr", 0.8148, 0.9625, 0.6985], ["Zr", 0.7284, 0.9794, 0.9284], ["O", 0.3306, 0.6753, 0.6645], ["O", 0.6609, 0.4735, 0.7238], ["O", 0.9941, 0.7459, 0.8971], ["O", 0.3357, 0.6646, 0.7794], ["O", 0.8431, 0.8994, 0.91], ["O", 0.6114, 0.6107, 0.8992], ["O", 0.5323, 0.8423, 0.9099], ["O", 0.1727, 0.0769, 0.9097], ["O", 0.4947, 0.9942, 0.9621], ["O", 0.3426, 0.1497, 0.7872], ["Sc", 0.1792, 0.1608, 0.8112], ["O", 0.492, 0.0113, 0.6698], ["Zr", 0.0211, 0.568, 0.878], ["Sc", 0.0066, 0.3217, 0.8189], ["Sc", 0.1731, 0.49, 0.9326], ["O", 0.1729, 0.3325, 0.9623], ["O", 0.9966, 0.0229, 0.668], ["O", 0.828, 0.1583, 0.9612], ["O", 0.3825, 0.9908, 0.9028], ["Sc", 0.3276, 0.4705, 0.7628], ["Sc", 0.9873, 0.8092, 0.8188], ["O", 0.8101, 0.1418, 0.6689], ["O", 0.1216, 0.5107, 0.8454], ["O", 0.1842, 0.354, 0.6689]]}, "structure_after_r2scan": {"lattice_angstrom": [[9.228, 5.328, 0.0], [-9.228, 5.328, 0.0], [0.0, 0.0, 43.502]], "sites_fractional": [["Si", 0.9983, 0.4998, 0.6305], ["Si", 0.1664, 0.8335, 0.6313], ["Si", 0.997, 0.0011, 0.6298], ["Si", 0.1672, 0.3369, 0.6305], ["Si", 0.331, 0.6682, 0.6275], ["Si", 0.33, 0.1659, 0.6301], ["Si", 0.4962, 0.5027, 0.6302], ["Si", 0.6649, 0.8313, 0.6296], ["Si", 0.4958, 0.9994, 0.6313], ["Si", 0.6674, 0.3331, 0.6298], ["Si", 0.8304, 0.663, 0.6312], ["Si", 0.8284, 0.1609, 0.6311], ["C", 0.1633, 0.6669, 0.6153], ["C", 0.3314, 0.0005, 0.616], ["C", 0.1651, 0.168, 0.616], ["C", 0.3314, 0.5006, 0.6147], ["C", 0.4998, 0.8357, 0.6157], ["C", 0.4989, 0.3343, 0.6168], ["C", 0.6649, 0.6649, 0.6159], ["C", 0.8311, 0.9985, 0.6152], ["C", 0.6642, 0.1652, 0.6163], ["C", 0.8319, 0.4987, 0.6153], ["C", 0.9981, 0.833, 0.6172], ["C", 0.9972, 0.3309, 0.6171], ["Si", 0.1655, 0.6667, 0.5721], ["Si", 0.333, 0.9999, 0.5725], ["Si", 0.1663, 0.1669, 0.5723], ["Si", 0.3329, 0.4997, 0.5718], ["Si", 0.5004, 0.8344, 0.5722], ["Si", 0.5, 0.3336, 0.5725], ["Si", 0.6664, 0.6661, 0.5724], ["Si", 0.8329, 0.9998, 0.5721], ["Si", 0.6662, 0.1662, 0.5725], ["Si", 0.8331, 0.4997, 0.5722], ["Si", 0.9996, 0.833, 0.5729], ["Si", 0.9993, 0.3326, 0.5728], ["C", 0.1667, 0.5, 0.5577], ["C", 0.3333, 0.8333, 0.5577], ["C", 0.1667, 1.0, 0.5577], ["C", 0.3333, 0.3333, 0.5577], ["C", 0.5, 0.6667, 0.5577], ["C", 0.5, 0.1667, 0.5577], ["C", 0.6667, 0.5, 0.5577], ["C", 0.8333, 0.8333, 0.5577], ["C", 0.6667, 1.0, 0.5577], ["C", 0.8333, 0.3333, 0.5577], ["C", 0.0, 0.6667, 0.5577], ["C", 0.0, 0.1667, 0.5577], ["Si", 0.1667, 0.5, 0.5142], ["Si", 0.3333, 0.8333, 0.5142], ["Si", 0.1667, 1.0, 0.5142], ["Si", 0.3333, 0.3333, 0.5142], ["Si", 0.5, 0.6667, 0.5142], ["Si", 0.5, 0.1667, 0.5142], ["Si", 0.6667, 0.5, 0.5142], ["Si", 0.8333, 0.8333, 0.5142], ["Si", 0.6667, 1.0, 0.5142], ["Si", 0.8333, 0.3333, 0.5142], ["Si", 0.0, 0.6667, 0.5142], ["Si", 0.0, 0.1667, 0.5142], ["C", 0.1667, 0.6667, 0.4997], ["C", 0.3333, 0.0, 0.4997], ["C", 0.1667, 0.1667, 0.4997], ["C", 0.3333, 0.5, 0.4997], ["C", 0.5, 0.8333, 0.4997], ["C", 0.5, 0.3333, 0.4997], ["C", 0.6667, 0.6667, 0.4997], ["C", 0.8333, 0.0, 0.4997], ["C", 0.6667, 0.1667, 0.4997], ["C", 0.8333, 0.5, 0.4997], ["C", 0.0, 0.8333, 0.4997], ["C", 0.0, 0.3333, 0.4997], ["Si", 0.1667, 0.6667, 0.4563], ["Si", 0.3333, 0.0, 0.4563], ["Si", 0.1667, 0.1667, 0.4563], ["Si", 0.3333, 0.5, 0.4563], ["Si", 0.5, 0.8333, 0.4563], ["Si", 0.5, 0.3333, 0.4563], ["Si", 0.6667, 0.6667, 0.4563], ["Si", 0.8333, 0.0, 0.4563], ["Si", 0.6667, 0.1667, 0.4563], ["Si", 0.8333, 0.5, 0.4563], ["Si", 0.0, 0.8333, 0.4563], ["Si", 0.0, 0.3333, 0.4563], ["C", 1.0, 0.5, 0.442], ["C", 0.1667, 0.8333, 0.442], ["C", 0.0, 0.0, 0.442], ["C", 0.1667, 0.3333, 0.442], ["C", 0.3333, 0.6667, 0.442], ["C", 0.3333, 0.1667, 0.442], ["C", 0.5, 0.5, 0.442], ["C", 0.6667, 0.8333, 0.442], ["C", 0.5, 1.0, 0.442], ["C", 0.6667, 0.3333, 0.442], ["C", 0.8333, 0.6667, 0.442], ["C", 0.8333, 0.1667, 0.442], ["Si", 1.0, 0.5, 0.3984], ["Si", 0.1667, 0.8333, 0.3984], ["Si", 0.0, 0.0, 0.3984], ["Si", 0.1667, 0.3333, 0.3984], ["Si", 0.3333, 0.6667, 0.3984], ["Si", 0.3333, 0.1667, 0.3984], ["Si", 0.5, 0.5, 0.3984], ["Si", 0.6667, 0.8333, 0.3984], ["Si", 0.5, 1.0, 0.3984], ["Si", 0.6667, 0.3333, 0.3984], ["Si", 0.8333, 0.6667, 0.3984], ["Si", 0.8333, 0.1667, 0.3984], ["C", 0.1667, 0.6667, 0.3839], ["C", 0.3333, 0.0, 0.3839], ["C", 0.1667, 0.1667, 0.3839], ["C", 0.3333, 0.5, 0.3839], ["C", 0.5, 0.8333, 0.3839], ["C", 0.5, 0.3333, 0.3839], ["C", 0.6667, 0.6667, 0.3839], ["C", 0.8333, 0.0, 0.3839], ["C", 0.6667, 0.1667, 0.3839], ["C", 0.8333, 0.5, 0.3839], ["C", 0.0, 0.8333, 0.3839], ["C", 0.0, 0.3333, 0.3839], ["H", 0.1667, 0.6667, 0.3593], ["H", 0.3333, 0.0, 0.3593], ["H", 0.1667, 0.1667, 0.3593], ["H", 0.3333, 0.5, 0.3593], ["H", 0.5, 0.8333, 0.3593], ["H", 0.5, 0.3333, 0.3593], ["H", 0.6667, 0.6667, 0.3593], ["H", 0.8333, 0.0, 0.3593], ["H", 0.6667, 0.1667, 0.3593], ["H", 0.8333, 0.5, 0.3593], ["H", 0.0, 0.8333, 0.3593], ["H", 0.0, 0.3333, 0.3593], ["Si", 0.001, 0.4981, 0.9997], ["Si", 0.1672, 0.8351, 0.9985], ["Si", 0.004, 0.0034, 0.0009], ["Si", 0.1682, 0.3315, 0.0003], ["Si", 0.3347, 0.6645, 0.9999], ["Si", 0.3375, 0.1666, 0.0009], ["Si", 0.5003, 0.4973, 0.9998], ["Si", 0.6665, 0.831, 0.0006], ["Si", 0.5003, 0.9982, 0.0001], ["Si", 0.6674, 0.3327, 0.9998], ["Si", 0.8386, 0.6737, 0.9976], ["Si", 0.8336, 0.1649, 0.9995], ["C", 0.1677, 0.6669, 0.013], ["C", 0.3343, 0.9985, 0.0142], ["C", 0.1712, 0.1683, 0.0149], ["C", 0.334, 0.4993, 0.0145], ["C", 0.5, 0.8319, 0.0143], ["C", 0.5028, 0.3333, 0.0147], ["C", 0.6683, 0.6655, 0.0136], ["C", 0.8335, 0.9993, 0.0141], ["C", 0.6675, 0.1658, 0.014], ["C", 0.8349, 0.5021, 0.0126], ["C", 0.0032, 0.8354, 0.0144], ["C", 0.0003, 0.3312, 0.014], ["Si", 0.1667, 0.6668, 0.0573], ["Si", 0.3331, 0.9994, 0.0578], ["Si", 0.1677, 0.1671, 0.0581], ["Si", 0.3334, 0.4999, 0.0578], ["Si", 0.4997, 0.8329, 0.0578], ["Si", 0.5007, 0.3335, 0.0579], ["Si", 0.6672, 0.6663, 0.0574], ["Si", 0.8331, 0.9998, 0.0578], ["Si", 0.6667, 0.1664, 0.0577], ["Si", 0.8334, 0.5007, 0.0571], ["Si", 0.0007, 0.8334, 0.0576], ["Si", 0.9998, 0.3327, 0.0577], ["C", 0.1667, 0.5, 0.0722], ["C", 0.3333, 0.8333, 0.0722], ["C", 0.1667, 1.0, 0.0722], ["C", 0.3333, 0.3333, 0.0722], ["C", 0.5, 0.6667, 0.0722], ["C", 0.5, 0.1667, 0.0722], ["C", 0.6667, 0.5, 0.0722], ["C", 0.8333, 0.8333, 0.0722], ["C", 0.6667, 1.0, 0.0722], ["C", 0.8333, 0.3333, 0.0722], ["C", 0.0, 0.6667, 0.0722], ["C", 0.0, 0.1667, 0.0722], ["Si", 0.1667, 0.5, 0.1158], ["Si", 0.3333, 0.8333, 0.1158], ["Si", 0.1667, 1.0, 0.1158], ["Si", 0.3333, 0.3333, 0.1158], ["Si", 0.5, 0.6667, 0.1158], ["Si", 0.5, 0.1667, 0.1158], ["Si", 0.6667, 0.5, 0.1158], ["Si", 0.8333, 0.8333, 0.1158], ["Si", 0.6667, 1.0, 0.1158], ["Si", 0.8333, 0.3333, 0.1158], ["Si", 0.0, 0.6667, 0.1158], ["Si", 0.0, 0.1667, 0.1158], ["C", 0.1667, 0.6667, 0.1303], ["C", 0.3333, 0.0, 0.1303], ["C", 0.1667, 0.1667, 0.1303], ["C", 0.3333, 0.5, 0.1303], ["C", 0.5, 0.8333, 0.1303], ["C", 0.5, 0.3333, 0.1303], ["C", 0.6667, 0.6667, 0.1303], ["C", 0.8333, 0.0, 0.1303], ["C", 0.6667, 0.1667, 0.1303], ["C", 0.8333, 0.5, 0.1303], ["C", 0.0, 0.8333, 0.1303], ["C", 0.0, 0.3333, 0.1303], ["Si", 0.1667, 0.6667, 0.1736], ["Si", 0.3333, 0.0, 0.1736], ["Si", 0.1667, 0.1667, 0.1736], ["Si", 0.3333, 0.5, 0.1736], ["Si", 0.5, 0.8333, 0.1736], ["Si", 0.5, 0.3333, 0.1736], ["Si", 0.6667, 0.6667, 0.1736], ["Si", 0.8333, 0.0, 0.1736], ["Si", 0.6667, 0.1667, 0.1736], ["Si", 0.8333, 0.5, 0.1736], ["Si", 0.0, 0.8333, 0.1736], ["Si", 0.0, 0.3333, 0.1736], ["C", 1.0, 0.5, 0.188], ["C", 0.1667, 0.8333, 0.188], ["C", 0.0, 0.0, 0.188], ["C", 0.1667, 0.3333, 0.188], ["C", 0.3333, 0.6667, 0.188], ["C", 0.3333, 0.1667, 0.188], ["C", 0.5, 0.5, 0.188], ["C", 0.6667, 0.8333, 0.188], ["C", 0.5, 1.0, 0.188], ["C", 0.6667, 0.3333, 0.188], ["C", 0.8333, 0.6667, 0.188], ["C", 0.8333, 0.1667, 0.188], ["Si", 1.0, 0.5, 0.2315], ["Si", 0.1667, 0.8333, 0.2315], ["Si", 0.0, 0.0, 0.2315], ["Si", 0.1667, 0.3333, 0.2315], ["Si", 0.3333, 0.6667, 0.2315], ["Si", 0.3333, 0.1667, 0.2315], ["Si", 0.5, 0.5, 0.2315], ["Si", 0.6667, 0.8333, 0.2315], ["Si", 0.5, 1.0, 0.2315], ["Si", 0.6667, 0.3333, 0.2315], ["Si", 0.8333, 0.6667, 0.2315], ["Si", 0.8333, 0.1667, 0.2315], ["C", 0.1667, 0.6667, 0.246], ["C", 0.3333, 0.0, 0.246], ["C", 0.1667, 0.1667, 0.246], ["C", 0.3333, 0.5, 0.246], ["C", 0.5, 0.8333, 0.246], ["C", 0.5, 0.3333, 0.246], ["C", 0.6667, 0.6667, 0.246], ["C", 0.8333, 0.0, 0.246], ["C", 0.6667, 0.1667, 0.246], ["C", 0.8333, 0.5, 0.246], ["C", 0.0, 0.8333, 0.246], ["C", 0.0, 0.3333, 0.246], ["H", 0.1667, 0.6667, 0.2706], ["H", 0.3333, 0.0, 0.2706], ["H", 0.1667, 0.1667, 0.2706], ["H", 0.3333, 0.5, 0.2706], ["H", 0.5, 0.8333, 0.2706], ["H", 0.5, 0.3333, 0.2706], ["H", 0.6667, 0.6667, 0.2706], ["H", 0.8333, 0.0, 0.2706], ["H", 0.6667, 0.1667, 0.2706], ["H", 0.8333, 0.5, 0.2706], ["H", 0.0, 0.8333, 0.2706], ["H", 0.0, 0.3333, 0.2706], ["Zr", 0.1575, 0.1762, 0.6986], ["Sc", 0.3013, 0.6364, 0.8253], ["O", 0.5038, 0.1239, 0.8491], ["O", 0.6668, 0.3203, 0.9615], ["O", 0.1678, 0.3221, 0.7907], ["O", 0.6729, 0.8291, 0.667], ["Sc", 0.8512, 0.4855, 0.8011], ["O", 0.681, 0.1562, 0.9094], ["O", 0.0026, 0.3832, 0.9051], ["O", 0.2015, 0.6597, 0.9063], ["Sc", 0.7901, 0.6617, 0.8758], ["O", 0.1814, 0.8407, 0.6687], ["O", 0.6684, 0.3311, 0.6686], ["Sc", 0.5093, 0.9435, 0.8669], ["O", 0.8287, 0.3248, 0.7206], ["O", 0.353, 0.1711, 0.963], ["O", 0.0027, 0.9557, 0.7881], ["O", 0.9831, 0.142, 0.7223], ["O", 0.67, 0.9915, 0.8382], ["Sc", 0.0317, 0.8583, 0.7488], ["Zr", 0.5164, 0.8305, 0.7538], ["O", 0.4848, 0.1576, 0.7191], ["Zr", 0.9986, 0.874, 0.9316], ["Sc", 0.1563, 0.6503, 0.7541], ["Sc", 0.6787, 0.6363, 0.7481], ["O", 0.9923, 0.5013, 0.6678], ["O", 0.4953, 0.6361, 0.7308], ["Sc", 0.3022, 0.9367, 0.797], ["O", 0.8358, 0.8192, 0.7275], ["O", 0.171, 0.8415, 0.9602], ["O", 0.5006, 0.9732, 0.7823], ["O", 0.4576, 0.2736, 0.9013], ["O", 0.8029, 0.6396, 0.7866], ["Zr", 0.8333, 0.3424, 0.9319], ["O", 0.1767, 0.9671, 0.8356], ["O", 0.3258, 0.4568, 0.9108], ["O", 0.9211, 0.6115, 0.8436], ["O", 0.6565, 0.8272, 0.9625], ["Sc", 0.6214, 0.6183, 0.8137], ["O", 0.7969, 0.7855, 0.8387], ["O", 0.6289, 0.4754, 0.8481], ["O", 0.4808, 0.4996, 0.6684], ["O", 0.8069, 0.4599, 0.8976], ["O", 0.2439, 0.8826, 0.7509], ["Sc", 0.5026, 0.3449, 0.6924], ["Sc", 0.6582, 0.138, 0.808], ["O", 0.8261, 0.6446, 0.6684], ["Sc", 0.3286, 0.8256, 0.9331], ["O", 0.858, 0.7021, 0.9606], ["Sc", 0.441, 0.4476, 0.8716], ["Sc", 0.499, 0.1561, 0.9333], ["O", 0.0009, 0.4827, 0.9617], ["O", 0.8098, 0.3198, 0.836], ["O", 0.0136, 0.0179, 0.964], ["Zr", 0.3345, 0.5533, 0.6974], ["Zr", 0.2952, 0.0856, 0.8721], ["O", 0.5082, 0.4711, 0.7778], ["Sc", 0.5173, 0.6397, 0.9323], ["Sc", 0.8199, 0.9691, 0.8126], ["O", 0.3455, 0.8259, 0.8394], ["Sc", 0.5021, 0.2801, 0.7607], ["O", 0.3452, 0.7638, 0.7206], ["Sc", 0.2803, 0.264, 0.9328], ["Sc", 0.9549, 0.2899, 0.7482], ["O", 0.4467, 0.5867, 0.8393], ["Sc", 0.6609, 0.3182, 0.8651], ["Zr", 0.3129, 0.942, 0.7042], ["O", 0.8381, 0.152, 0.7872], ["O", 0.9915, 0.6566, 0.7305], ["O", 0.9941, 0.1301, 0.8337], ["O", 0.6475, 0.7868, 0.7824], ["O", 0.9983, 0.4501, 0.7804], ["O", 0.6674, 0.3102, 0.785], ["O", 0.3017, 0.2541, 0.8505], ["O", 0.338, 0.3372, 0.7223], ["O", 0.4905, 0.4884, 0.9625], ["Sc", 0.6651, 0.1553, 0.6977], ["O", 0.3261, 0.172, 0.6684], ["O", 0.6631, 0.9854, 0.7233], ["Zr", 0.8624, 0.5193, 0.6984], ["O", 0.1585, 0.0042, 0.7165], ["O", 0.1713, 0.4678, 0.7311], ["O", 0.3361, 0.6614, 0.9611], ["O", 0.0996, 0.7379, 0.7929], ["Zr", 0.812, 0.9538, 0.6986], ["Zr", 0.7228, 0.9822, 0.929], ["O", 0.3302, 0.6689, 0.6645], ["O", 0.6583, 0.4656, 0.7235], ["O", 0.9936, 0.7466, 0.8961], ["O", 0.331, 0.6516, 0.7792], ["O", 0.8407, 0.9072, 0.9116], ["O", 0.6101, 0.6053, 0.8985], ["O", 0.5291, 0.8402, 0.91], ["O", 0.1681, 0.0722, 0.9092], ["O", 0.4952, 0.9933, 0.9619], ["O", 0.3353, 0.1385, 0.7861], ["Sc", 0.1732, 0.1488, 0.811], ["O", 0.4896, 0.0066, 0.6694], ["Zr", 0.0247, 0.5649, 0.878], ["Sc", 0.9991, 0.3076, 0.8191], ["Sc", 0.1735, 0.4879, 0.9328], ["O", 0.1717, 0.3309, 0.9623], ["O", 0.9946, 0.0184, 0.6679], ["O", 0.8261, 0.1619, 0.961], ["O", 0.3787, 0.9859, 0.903], ["Sc", 0.3217, 0.4583, 0.7627], ["Sc", 0.9837, 0.7981, 0.8186], ["O", 0.8077, 0.1361, 0.6687], ["O", 0.115, 0.4979, 0.8451], ["O", 0.1834, 0.3478, 0.6687]]}, "definitions": "The barrier for holes is the channel's valence edge less the insulator's, and that for electrons is the insulator's conduction edge less the channel's. By our own rule, the glass's valence edge passes over one filled level for every 20 anions, which in oxides usually puts it 0.2 to 0.7 eV under the highest, and with nitrogen can put it further. Its conduction edge passes over up to as many empty levels that are spread over fewer than ten atoms.", "run_times": ["r²SCAN and HSE06 on the channel's crystal (8 atoms): 8 s on 16 vCPUs (Intel Xeon).", "melt, quench and vibrations of the glass with PET-MAD, 6 runs (106 atoms): 1,448 to 1,593 s each on 4 vCPUs (AMD EPYC, Intel Xeon).", "r²SCAN relaxation of the glass in the DFT code, 6 runs (106 atoms): 140 to 406 s each on 16 vCPUs (AMD EPYC, Intel Xeon).", "levels of the glass in the DFT code, once with HSE06 and twice with dielectric-dependent PBE0, 6 runs (106 atoms): 230 to 471 s each on 16 vCPUs (AMD EPYC, Intel Xeon).", "melt and quench of the insulator on the channel with PET-MAD, 10 runs (278 atoms): 584 to 1,831 s each on 16 vCPUs (AMD EPYC, Intel Xeon).", "r²SCAN relaxation of the stack in the DFT code, 10 runs (374 atoms): 157 to 409 s each on 16 vCPUs (AMD EPYC)."]}